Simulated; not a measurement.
{"formula": "La2NiPt0.75Mn0.25O6", "space_group": "P2_1/c", "property": "random alloy", "of": {"alloy": "La2NiPt1-xMnxO6", "x": 0.25}, "method": {"name": "r²SCAN+U (U = 2.4 eV on Ni and 1.7 eV on Mn) on a special quasirandom cell of 120 atoms, at 0 K and without the entropy of mixing; the gap is HSE06's without spin–orbit coupling, from that cell's highest filled level to its lowest empty one", "program": "The DFT code, and icet 4.0 for the arrangement", "known_error": "In our tests on 44 magnetic insulators of 3d metals, HSE06 missed the measured gap, mostly an edge of absorption, by 0.7 eV on average, and was usually too wide."}, "notes": ["The gap is that of one small arrangement, whose outermost levels may lie on a few atoms, so it can differ in a larger cell.", "In our tests two codes' mixing energies differed by up to 1.3 meV per atom, which here would be 0.07 eV in the interaction parameter.", "r²SCAN+U can choose the wrong magnetic order for an end member, or give one to a crystal that really has none.", "Spin–orbit coupling is left out, which may narrow the gap.", "The cell holds only 3 Mn atoms, so it is a rough stand-in for a random alloy.", "The distances are means over each shared site's 6 nearest atoms."], "structure": {"cell": {"a": 5.562, "b": 5.615, "c": 9.636, "beta": 125.18}, "sites": [["La", "4e", 0.2404, 0.0429, 0.7495], ["Ni", "2a", 0, 0, 0], [{"Pt": 0.75, "Mn": 0.25}, "2d", 0.5, 0, 0.5], ["O", "4e", 0.1697, 0.2066, 0.4562], ["O", "4e", 0.2504, 0.714, 0.4556], ["O", "4e", 0.3355, 0.0177, 0.2534]], "relaxed_in": "r²SCAN+U", "starting_structure": "one between the relaxed La2NiPtO6 and La2NiMnO6, both begun in the structure of La2NiPtO6, which is a calculated one from the Open Quantum Materials Database"}, "values": {"band_gap_eV": 2.91, "mixing_energy_meV_per_atom": 3.8, "interaction_parameter_eV_per_shared_site": 0.2, "formation_energy_eV_per_atom": -2.555, "net_spin_moment_μB_per_atom": 0.28, "mean_sizes_of_spin_moments_in_atomic_spheres_μB": {"Ni": 1.66, "Mn": 2.76, "Pt": 0.06}, "density_g_per_cm3": 8.0, "volume_Å3_per_atom": 12.3, "volume_above_vegards_law_percent": 0.1, "mean_nearest_neighbour_distances_Å": {"Pt–O": 2.02, "Mn–O": 1.93}}, "ground_state": {"method": "r²SCAN+U", "program": "dft", "energy_above_hull_meV_per_atom": 4}, "notes_on_the_results": {"notes": ["The cell's spins were started in the ferromagnetic order that was found for La2NiMnO6. Another cell, which was started in La2NiPtO6's order, gave a mixing energy of 5.3 meV per atom, at x = 0.25. No other start was tried, so a lower state may exist, and a real alloy's spins may be disordered. The mixing energy is taken from each end member's own lowest state, which for La2NiPtO6 is antiferromagnetic.", "The structure is the supercell's average, in La2NiPtO6's symmetry, and the atoms lie up to 0.12 Å from its sites. A learned potential took the relaxation's first steps, and DFT finished it.", "The formation energy is relative to double hcp La, Ni's fitted energy, Mn's fitted energy, fcc Pt and O₂'s fitted energy."]}, "run_times": {"this_property": ["r²SCAN+U single point, 4 runs (20 atoms): from 9 s (36 k-points, light settings) to 22 s (36 k-points, spin-polarised) on 4 vCPUs (AMD EPYC), summing to 62 s.", "r²SCAN+U single point, 10 runs (spin-polarised): from 9 s (20 atoms, 36 k-points, light settings) to 52 s (40 atoms, 80 k-points) on 16 vCPUs, summing to 3.5 min.", "r²SCAN+U relaxation (20 atoms, 36 k-points, spin-polarised, 6 steps): 11 s on 16 vCPUs (AMD EPYC).", "r²SCAN+U single point with band energies, 4 runs (40 atoms, spin-polarised): from 30 s (12 k-points, bands at 12 k-points) to 84 s (80 k-points, bands at 38 k-points) on 16 vCPUs (AMD EPYC), summing to 4.2 min.", "r²SCAN+U+SOC single point with band energies (40 atoms, 12 k-points, bands at 12 k-points): 6.3 min on 16 vCPUs (AMD EPYC).", "The learned potential PET-OMat, first guess at the structure, which DFT may not use (20 atoms): 9 s on 4 vCPUs (AMD EPYC).", "r²SCAN+U single point, 7 runs (20 atoms): from 9 s (36 k-points, light settings) to 24 s (36 k-points, spin-polarised) on 4 vCPUs (AMD EPYC), summing to 98 s.", "r²SCAN+U single point, 22 runs (spin-polarised): from 8 s (20 atoms, 36 k-points, light settings) to 14 min (120 atoms, 48 k-points) on 16 vCPUs (AMD EPYC), summing to 32 min.", "r²SCAN+U relaxation, 5 runs (spin-polarised): from 15 s (20 atoms, 36 k-points, 5 steps) to 4.7 min (120 atoms, 8 k-points, 5 steps) on 16 vCPUs (AMD EPYC), summing to 9.6 min.", "r²SCAN+U single point with band energies, 5 runs (spin-polarised): from 26 s (20 atoms, 200 k-points, bands at 10 k-points) to 27 min (120 atoms, 48 k-points, bands at 53 k-points) on 16 vCPUs (AMD EPYC), summing to 48 min.", "The learned potential PET-OMat, relaxations of the shaken end members, with the choice of their supercell, 2 runs (120 atoms): 47 to 54 s each on 4 vCPUs (AMD EPYC).", "icet and the learned potential PET-OMat, search for a special quasirandom structure, and its relaxation to start DFT from, 2 runs (120 atoms): 55 to 62 s each on 4 vCPUs (AMD EPYC).", "HSE06 single point with band energies (120 atoms, 4 k-points, bands at 1 k-point, spin-polarised): 4.5 min on 32 vCPUs (AMD EPYC).", "Together these used 30 vCPU-hours.", "Of these, the runs added for a random alloy's supercell (methods run: r²SCAN+U, a learned potential, HSE06) used 28 vCPU-hours.", "A calculation may also rest on runs that weren't added for it.", "Its runs, timed or not, include those on its pure end members."]}}